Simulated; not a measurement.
{"formula": "Cu3ScS3", "space_group": "R-3", "property": "Seebeck coefficient against doping and temperature", "of": {"carriers": "holes"}, "method": {"name": "Boltzmann equation at a constant relaxation time, on r²SCAN's bands with spin–orbit coupling", "program": "The DFT code and BoltzTraP2 26.3.1", "known_error": "In our only tests with gaps over 1 eV in r²SCAN, on three oxides and TiCoSb, whose gaps reach 2.2 eV, it fell short of all 14 measured coefficients, typically by a third."}, "notes": ["BoltzTraP2 interpolated the bands from 224 k-points that symmetry leaves distinct, and misses further points near the edges by about 3 meV.", "Each mass is that of one parabolic band with as many holes and the same conductivity or Seebeck coefficient. Those are of the holes alone, and count the undoped crystal's own among them.", "The values without an axis are for grains of all orientations side by side.", "While one sign of carrier conducts, the coefficient depends on how the relaxation time changes with energy, and not on its length. The second set of values has scattering in proportion to the density of states, which in doped crystals missed measurements by more, nearly always falling short, and sometimes had the wrong sign.", "Doping only moves the Fermi level in the static crystal's bands, which is crude at 10²¹ per cm³. Phonon drag and polarons are left out, and whether the crystal can be so doped or so heated isn't calculated.", "The remaining notes are on the crystal's structure and ground state.", "r²SCAN puts Cu's and Ag's filled d levels too high, so such a compound's gap is typically 0.6 to 1.1 eV too narrow, and can close."], "caution": "Some of these results are doubtful; see the notes after them.", "structure": {"cell": {"a": 6.534, "c": 18.449}, "sites": [["Cu", "18f", 0.0001, 0.335, 0.1239], ["Sc", "6c", 0, 0, 0.3337], ["S", "18f", 0.0014, 0.3388, 0.9204]], "relaxed_in": "r²SCAN", "starting_structure": "a calculated one from the Materials Project"}, "values": {"net_doping_per_cm3": [1e+18, 1e+19, 1e+20, 1e+21], "seebeck_coefficient_microvolt_per_K": {"300 K": [536, 341, 171, 72], "600 K": [667, 470, 281, 124], "900 K": [676, 533, 338, 158]}, "seebeck_coefficient_with_scattering_by_density_of_states_microvolt_per_K": {"300 K": [450, 256, 84, 42], "600 K": [566, 369, 184, 70], "900 K": [616, 442, 250, 96]}, "seebeck_coefficient_by_axis_microvolt_per_K": {"a": {"300 K": [526, 330, 157, 74], "600 K": [657, 460, 272, 126], "900 K": [681, 529, 335, 160]}, "c": {"300 K": [583, 389, 223, 68], "600 K": [698, 500, 305, 119], "900 K": [665, 542, 346, 153]}}, "conductivity_over_relaxation_time_1e18_per_ohm_m_s": {"300 K": [0.038, 0.38, 3.5, 28], "600 K": [0.032, 0.32, 3.1, 27], "900 K": [0.03, 0.28, 2.7, 25]}, "conductivity_over_relaxation_time_by_axis_1e18_per_ohm_m_s": {"a": {"300 K": [0.047, 0.47, 4.2, 28], "600 K": [0.035, 0.35, 3.3, 28], "900 K": [0.033, 0.3, 2.9, 26]}, "c": {"300 K": [0.021, 0.21, 2.3, 28], "600 K": [0.025, 0.25, 2.5, 25], "900 K": [0.026, 0.24, 2.3, 22]}}, "undoped_seebeck_coefficient_microvolt_per_K": {"600 K": 294, "900 K": 279}, "undoped_seebeck_coefficient_with_scattering_by_density_of_states_microvolt_per_K": {"600 K": 707, "900 K": 493}, "undoped_seebeck_coefficient_by_axis_microvolt_per_K": {"a": {"600 K": 416, "900 K": 344}, "c": {"600 K": 28, "900 K": 143}}, "undoped_conductivity_over_relaxation_time_1e18_per_ohm_m_s": {"600 K": 0.00012, "900 K": 0.011}, "undoped_conductivity_over_relaxation_time_by_axis_1e18_per_ohm_m_s": {"a": {"600 K": 0.00013, "900 K": 0.011}, "c": {"600 K": 0.00012, "900 K": 0.01}}, "undoped_carriers_of_each_sign_per_cm3": {"600 K": 2500000000000000.0, "900 K": 2.6e+17}, "fermi_level_below_the_valence_band_top_eV": {"300 K": [-0.09, -0.03, 0.05, 0.18], "600 K": [-0.25, -0.13, -0.01, 0.17], "900 K": [-0.44, -0.27, -0.08, 0.14]}, "conductivity_mass_in_electron_masses": {"300 K": [0.73, 0.74, 0.8, 1.0], "600 K": [0.89, 0.89, 0.92, 1.0], "900 K": [1.0, 1.0, 1.0, 1.1]}, "seebeck_mass_in_electron_masses": {"300 K": [1.4, 1.4, 1.6, 2.5], "600 K": [1.9, 1.9, 2.0, 2.3], "900 K": [2.1, 2.1, 2.1, 2.2]}, "highest_power_factor_over_relaxation_time_1e10_W_per_m_K2_s": {"300 K": 15, "600 K": 42, "900 K": 62}, "doping_at_that_power_factor_per_cm3": {"300 K": 7e+20, "600 K": 9e+20, "900 K": 1e+21}, "seebeck_coefficient_at_that_power_factor_microvolt_per_K": {"300 K": 88, "600 K": 133, "900 K": 161}, "with_a_coefficient_of_at_least_100_microvolt_per_K": {"highest_power_factor_over_relaxation_time_1e10_W_per_m_K2_s": {"300 K": 15}, "doping_at_that_power_factor_per_cm3": {"300 K": 5e+20}, "seebeck_coefficient_at_that_power_factor_microvolt_per_K": {"300 K": 102}}, "gap_of_these_bands_eV": 1.19}, "ground_state": {"method": "r²SCAN", "program": "dft", "energy_above_hull_meV_per_atom": 10, "magnetic_order": "none"}, "notes_on_the_results": {"notes": ["The undoped crystal's own electrons and holes change the coefficient by 10 μV/K or more up to 10¹⁸ per cm³ at 900 K, and the second set's often at heavier doping and lower temperature too. Those values hang on the gap, and on giving electrons and holes the same relaxation time. r²SCAN usually makes a gap too narrow. HSE06 gives these bands a gap of 1.95 eV.", "The bands have a gap of 1.19 eV, against a gap of 1.20 eV without spin–orbit coupling.", "Within 0.3 eV of their top, the valence bands have maxima at Γ (one valley, shared by 2 bands) and at a point near k = (0.08, −0.03, 0.03) (one valley, 0.16 eV lower). Here k is in the reciprocal axes of the conventional cell. Valleys with a barrier of under 15 meV between them count as one.", "The undoped values hang on the gap, and the coefficient above all on the assumption that electrons and holes have the same relaxation time. At 600 K they hold only for a perfect crystal, since a real one's defects can outnumber so few carriers. At 600 K the coefficient can be tens of μV/K off, since the sums count no state over 18 kT from the Fermi level. At 300 K the gap is too wide for the sums to give them.", "The highest power factor is sought among the dopings of 10¹⁷ to 10²¹ per cm³ that give the coefficient the carriers' own sign, and leave the Fermi level within 0.5 eV of the gap. At 300 K its coefficient is under 100 μV/K in size, so the carriers' own conduction of heat would leave a poor thermoelectric."]}, "run_times": {"this_property": ["r²SCAN+SOC single point with band energies, 3 runs (14 atoms, 50 k-points): from 19 s (bands at 35 k-points) to 57 s (bands at 176 k-points) on 16 vCPUs (AMD EPYC), summing to 98 s.", "BoltzTraP2, band interpolation and Boltzmann transport (14 atoms, 14 bands, 224 irreducible k-points): 5 s on 4 vCPUs (AMD EPYC).", "BoltzTraP2, band interpolation and search for valleys (14 atoms, 14 bands, 224 irreducible k-points): 2 s on 4 vCPUs (AMD EPYC).", "Together these used 27 vCPU-minutes."]}}